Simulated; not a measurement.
{"material": "amorphous Ho₀.₅Sr₀.₅O₁.₀₇N₀.₁₂ on GaN", "family": "amorphous insulators on GaN and silicon carbide", "design": {"channel": "GaN", "host": "Sr", "guest": "Ho", "share": 0.5, "nitrogen": 0.1}, "what": "one periodic stack of amorphous Ho₀.₅Sr₀.₅O₁.₀₇N₀.₁₂ and GaN(0001), with two interfaces", "formula": "Ga120Ho24Sr24H18N126O60", "method": "Quenched from the melt with the learned potential PET-MAD, and partly relaxed in r²SCAN (our DFT code) with the channel's inner planes held. The barriers use this stack's line-up, HSE06 edges for the channel, and dielectric-dependent PBE0 edges for the vibrating glass. The channel is two mirrored halves, whose backs are capped with hydrogen and face each other across a gap.", "check_against_measurements": {"summary": "Barriers for holes were compared with 18 photoemission values from three groups, mostly of simple oxides on GaN. A change of insulator within one group's values was 0.63 eV off, against 1.03 eV for predicting no change, but among the metal oxides alone it was hardly better than predicting no change. Barriers for electrons failed the same check (1.6 eV off, no better than no change), and oxynitrides, the interface's own dipole and the other properties are unchecked.", "properties": {"barrier for holes": {"bar": "missed, with an error in a change of 0.63 eV, where 0.5 was allowed and predicting no change gives 1.03", "least_change_taken_as_resolved": "0.65 eV"}}, "failed": {"barrier for electrons": "an error in a change of 1.63 eV, against a bar of 0.50 and 1.60 for predicting no change"}}, "known_limit": "Against 12 measured cases on GaN and SiC, ten of this method's conduction edges were within about 0.8 eV, as often high as low. MgO's was about 3 eV too low, and that of an oxide of Al and Ti 1.5 eV too high. So a change in the barrier for electrons between insulators was no better than predicting none. Where our DFT code holds a lanthanide's 4f shell in the core, it uses pslibrary's PAW files with an added f projector. That projector was set by agreement with VASP, so a repeat in VASP isn't wholly independent.", "caveats": ["The learned potential treated Ho as Y. DFT has Ho with its 4f shell in the core, so the edges leave out any 4f levels.", "By our own rule, a cell is partly crystallised if its cations' strongest Bragg peak is over half a perfect crystal's. Glassy ones have 0.15 to 0.4 of it, and some lie between.", "The hybrid's gaps of these glasses can miss those of real films by about 2 eV either way. Silica's is 9.9 eV against a measured 8.9 (Afanas'ev and Stesmans, 2000), and MgO's barriers on GaN are 2.3 eV for holes and 0.1 for electrons, against a measured 1.2 and 2.8 (Supardan and colleagues, 2019)."], "quench_ps": 13.8, "partly_crystallised": false, "strongest_bragg_peak_of_the_cations": 0.205, "barriers_ev": {"electrons": 0.624, "holes": -0.1}, "r2scan_gap_at_one_k_point_ev": 0.697, "largest_force_left_ev_angstrom": 0.083, "structure_from_learned_potential": {"lattice_angstrom": [[9.567, 5.524, 0.0], [-9.567, 5.524, 0.0], [0.0, 0.0, 50.319]], "sites_fractional": [["Ga", 0.0024, 0.4985, 0.5591], ["Ga", 0.1672, 0.8302, 0.5598], ["Ga", 0.0045, 0.9979, 0.5606], ["Ga", 0.1686, 0.333, 0.5514], ["Ga", 0.3411, 0.6766, 0.5587], ["Ga", 0.3515, 0.1693, 0.557], ["Ga", 0.4914, 0.4888, 0.5592], ["Ga", 0.6665, 0.8363, 0.5514], ["Ga", 0.4968, 0.023, 0.5548], ["Ga", 0.6452, 0.315, 0.5561], ["Ga", 0.8286, 0.6593, 0.5621], ["Ga", 0.8265, 0.1663, 0.56], ["N", 0.1683, 0.6644, 0.5455], ["N", 0.3211, 0.9928, 0.5425], ["N", 0.1744, 0.1665, 0.5465], ["N", 0.3339, 0.5049, 0.5452], ["N", 0.5035, 0.8476, 0.5452], ["N", 0.4992, 0.3399, 0.5414], ["N", 0.6609, 0.6635, 0.5472], ["N", 0.838, 0.0031, 0.5463], ["N", 0.6724, 0.1681, 0.542], ["N", 0.8266, 0.4904, 0.5474], ["N", 0.9957, 0.8267, 0.5469], ["N", 0.998, 0.3283, 0.5457], ["Ga", 0.1667, 0.6669, 0.5067], ["Ga", 0.3307, 0.9982, 0.5049], ["Ga", 0.1679, 0.1645, 0.5061], ["Ga", 0.3354, 0.5023, 0.5057], ["Ga", 0.4989, 0.8352, 0.5055], ["Ga", 0.5, 0.334, 0.5043], ["Ga", 0.6666, 0.6638, 0.5065], ["Ga", 0.8362, 0.0028, 0.5062], ["Ga", 0.6679, 0.1672, 0.5046], ["Ga", 0.8321, 0.4986, 0.5074], ["Ga", 0.9997, 0.8318, 0.5076], ["Ga", 0.9978, 0.333, 0.5059], ["N", 0.0, 0.5, 0.4933], ["N", 0.1667, 0.8333, 0.4933], ["N", 0.0, 0.0, 0.4933], ["N", 0.1667, 0.3333, 0.4933], ["N", 0.3333, 0.6667, 0.4933], ["N", 0.3333, 0.1667, 0.4933], ["N", 0.5, 0.5, 0.4933], ["N", 0.6667, 0.8333, 0.4933], ["N", 0.5, 0.0, 0.4933], ["N", 0.6667, 0.3333, 0.4933], ["N", 0.8333, 0.6667, 0.4933], ["N", 0.8333, 0.1667, 0.4933], ["Ga", 0.0, 0.5, 0.4544], ["Ga", 0.1667, 0.8333, 0.4544], ["Ga", 0.0, 0.0, 0.4544], ["Ga", 0.1667, 0.3333, 0.4544], ["Ga", 0.3333, 0.6667, 0.4544], ["Ga", 0.3333, 0.1667, 0.4544], ["Ga", 0.5, 0.5, 0.4544], ["Ga", 0.6667, 0.8333, 0.4544], ["Ga", 0.5, 0.0, 0.4544], ["Ga", 0.6667, 0.3333, 0.4544], ["Ga", 0.8333, 0.6667, 0.4544], ["Ga", 0.8333, 0.1667, 0.4544], ["N", 0.1667, 0.6667, 0.4416], ["N", 0.3333, 1.0, 0.4416], ["N", 0.1667, 0.1667, 0.4416], ["N", 0.3333, 0.5, 0.4416], ["N", 0.5, 0.8333, 0.4416], ["N", 0.5, 0.3333, 0.4416], ["N", 0.6667, 0.6667, 0.4416], ["N", 0.8333, 1.0, 0.4416], ["N", 0.6667, 0.1667, 0.4416], ["N", 0.8333, 0.5, 0.4416], ["N", 0.0, 0.8333, 0.4416], ["N", 1.0, 0.3333, 0.4416], ["Ga", 0.1667, 0.6667, 0.4028], ["Ga", 0.3333, 1.0, 0.4028], ["Ga", 0.1667, 0.1667, 0.4028], ["Ga", 0.3333, 0.5, 0.4028], ["Ga", 0.5, 0.8333, 0.4028], ["Ga", 0.5, 0.3333, 0.4028], ["Ga", 0.6667, 0.6667, 0.4028], ["Ga", 0.8333, 1.0, 0.4028], ["Ga", 0.6667, 0.1667, 0.4028], ["Ga", 0.8333, 0.5, 0.4028], ["Ga", 0.0, 0.8333, 0.4028], ["Ga", 1.0, 0.3333, 0.4028], ["N", 0.0, 0.5, 0.39], ["N", 0.1667, 0.8333, 0.39], ["N", 0.0, 0.0, 0.39], ["N", 0.1667, 0.3333, 0.39], ["N", 0.3333, 0.6667, 0.39], ["N", 0.3333, 0.1667, 0.39], ["N", 0.5, 0.5, 0.39], ["N", 0.6667, 0.8333, 0.39], ["N", 0.5, 0.0, 0.39], ["N", 0.6667, 0.3333, 0.39], ["N", 0.8333, 0.6667, 0.39], ["N", 0.8333, 0.1667, 0.39], ["Ga", 0.0, 0.5, 0.3511], ["Ga", 0.1667, 0.8333, 0.3511], ["Ga", 0.0, 0.0, 0.3511], ["Ga", 0.1667, 0.3333, 0.3511], ["Ga", 0.3333, 0.6667, 0.3511], ["Ga", 0.3333, 0.1667, 0.3511], ["Ga", 0.5, 0.5, 0.3511], ["Ga", 0.6667, 0.8333, 0.3511], ["Ga", 0.5, 0.0, 0.3511], ["Ga", 0.6667, 0.3333, 0.3511], ["Ga", 0.8333, 0.6667, 0.3511], ["Ga", 0.8333, 0.1667, 0.3511], ["N", 0.1667, 0.6667, 0.3384], ["N", 0.3333, 1.0, 0.3384], ["N", 0.1667, 0.1667, 0.3384], ["N", 0.3333, 0.5, 0.3384], ["N", 0.5, 0.8333, 0.3384], ["N", 0.5, 0.3333, 0.3384], ["N", 0.6667, 0.6667, 0.3384], ["N", 0.8333, 1.0, 0.3384], ["N", 0.6667, 0.1667, 0.3384], ["N", 0.8333, 0.5, 0.3384], ["N", 0.0, 0.8333, 0.3384], ["N", 1.0, 0.3333, 0.3384], ["H", 0.3333, 1.0, 0.3181], ["H", 0.1667, 0.1667, 0.3181], ["H", 0.3333, 0.5, 0.3181], ["H", 0.5, 0.8333, 0.3181], ["H", 0.6667, 0.6667, 0.3181], ["H", 0.6667, 0.1667, 0.3181], ["H", 0.8333, 0.5, 0.3181], ["H", 0.0, 0.8333, 0.3181], ["H", 1.0, 0.3333, 0.3181], ["Ga", 0.0048, 0.5081, 0.9988], ["Ga", 0.1772, 0.8418, 0.0012], ["Ga", 0.988, 0.9772, 0.9982], ["Ga", 0.1698, 0.3331, 0.9974], ["Ga", 0.3547, 0.6808, 0.9946], ["Ga", 0.3515, 0.1633, 0.9989], ["Ga", 0.4972, 0.4964, 0.0014], ["Ga", 0.6869, 0.8394, 0.9997], ["Ga", 0.5073, 0.0244, 0.9977], ["Ga", 0.643, 0.3176, 0.0003], ["Ga", 0.8274, 0.6794, 0.0017], ["Ga", 0.8335, 0.166, 0.9992], ["N", 0.1784, 0.6717, 0.0106], ["N", 0.3378, 0.9985, 0.015], ["N", 0.1678, 0.1577, 0.0079], ["N", 0.3322, 0.5039, 0.011], ["N", 0.5164, 0.8504, 0.0091], ["N", 0.4943, 0.3347, 0.0156], ["N", 0.6582, 0.665, 0.0145], ["N", 0.8426, 0.0073, 0.0135], ["N", 0.6766, 0.1733, 0.0141], ["N", 0.8251, 0.4999, 0.0092], ["N", 0.0056, 0.828, 0.0147], ["N", 0.0033, 0.3371, 0.0106], ["Ga", 0.1695, 0.6678, 0.0504], ["Ga", 0.3342, 0.0, 0.0525], ["Ga", 0.1672, 0.1651, 0.0497], ["Ga", 0.3327, 0.5011, 0.0505], ["Ga", 0.502, 0.8362, 0.0497], ["Ga", 0.4993, 0.3334, 0.053], ["Ga", 0.6649, 0.6662, 0.0527], ["Ga", 0.8345, 0.0012, 0.0518], ["Ga", 0.6676, 0.1666, 0.052], ["Ga", 0.8318, 0.4993, 0.0504], ["Ga", 0.0015, 0.8334, 0.0526], ["Ga", 0.0004, 0.3335, 0.0505], ["N", 0.0, 0.5, 0.0643], ["N", 0.1667, 0.8333, 0.0643], ["N", 0.0, 0.0, 0.0643], ["N", 0.1667, 0.3333, 0.0643], ["N", 0.3333, 0.6667, 0.0643], ["N", 0.3333, 0.1667, 0.0643], ["N", 0.5, 0.5, 0.0643], ["N", 0.6667, 0.8333, 0.0643], ["N", 0.5, 0.0, 0.0643], ["N", 0.6667, 0.3333, 0.0643], ["N", 0.8333, 0.6667, 0.0643], ["N", 0.8333, 0.1667, 0.0643], ["Ga", 0.0, 0.5, 0.1032], ["Ga", 0.1667, 0.8333, 0.1032], ["Ga", 0.0, 0.0, 0.1032], ["Ga", 0.1667, 0.3333, 0.1032], ["Ga", 0.3333, 0.6667, 0.1032], ["Ga", 0.3333, 0.1667, 0.1032], ["Ga", 0.5, 0.5, 0.1032], ["Ga", 0.6667, 0.8333, 0.1032], ["Ga", 0.5, 0.0, 0.1032], ["Ga", 0.6667, 0.3333, 0.1032], ["Ga", 0.8333, 0.6667, 0.1032], ["Ga", 0.8333, 0.1667, 0.1032], ["N", 0.1667, 0.6667, 0.116], ["N", 0.3333, 1.0, 0.116], ["N", 0.1667, 0.1667, 0.116], ["N", 0.3333, 0.5, 0.116], ["N", 0.5, 0.8333, 0.116], ["N", 0.5, 0.3333, 0.116], ["N", 0.6667, 0.6667, 0.116], ["N", 0.8333, 1.0, 0.116], ["N", 0.6667, 0.1667, 0.116], ["N", 0.8333, 0.5, 0.116], ["N", 0.0, 0.8333, 0.116], ["N", 1.0, 0.3333, 0.116], ["Ga", 0.1667, 0.6667, 0.1548], ["Ga", 0.3333, 1.0, 0.1548], ["Ga", 0.1667, 0.1667, 0.1548], ["Ga", 0.3333, 0.5, 0.1548], ["Ga", 0.5, 0.8333, 0.1548], ["Ga", 0.5, 0.3333, 0.1548], ["Ga", 0.6667, 0.6667, 0.1548], ["Ga", 0.8333, 1.0, 0.1548], ["Ga", 0.6667, 0.1667, 0.1548], ["Ga", 0.8333, 0.5, 0.1548], ["Ga", 0.0, 0.8333, 0.1548], ["Ga", 1.0, 0.3333, 0.1548], ["N", 0.0, 0.5, 0.1676], ["N", 0.1667, 0.8333, 0.1676], ["N", 0.0, 0.0, 0.1676], ["N", 0.1667, 0.3333, 0.1676], ["N", 0.3333, 0.6667, 0.1676], ["N", 0.3333, 0.1667, 0.1676], ["N", 0.5, 0.5, 0.1676], ["N", 0.6667, 0.8333, 0.1676], ["N", 0.5, 0.0, 0.1676], ["N", 0.6667, 0.3333, 0.1676], ["N", 0.8333, 0.6667, 0.1676], ["N", 0.8333, 0.1667, 0.1676], ["Ga", 0.0, 0.5, 0.2065], ["Ga", 0.1667, 0.8333, 0.2065], ["Ga", 0.0, 0.0, 0.2065], ["Ga", 0.1667, 0.3333, 0.2065], ["Ga", 0.3333, 0.6667, 0.2065], ["Ga", 0.3333, 0.1667, 0.2065], ["Ga", 0.5, 0.5, 0.2065], ["Ga", 0.6667, 0.8333, 0.2065], ["Ga", 0.5, 0.0, 0.2065], ["Ga", 0.6667, 0.3333, 0.2065], ["Ga", 0.8333, 0.6667, 0.2065], ["Ga", 0.8333, 0.1667, 0.2065], ["N", 0.1667, 0.6667, 0.2192], ["N", 0.3333, 1.0, 0.2192], ["N", 0.1667, 0.1667, 0.2192], ["N", 0.3333, 0.5, 0.2192], ["N", 0.5, 0.8333, 0.2192], ["N", 0.5, 0.3333, 0.2192], ["N", 0.6667, 0.6667, 0.2192], ["N", 0.8333, 1.0, 0.2192], ["N", 0.6667, 0.1667, 0.2192], ["N", 0.8333, 0.5, 0.2192], ["N", 0.0, 0.8333, 0.2192], ["N", 1.0, 0.3333, 0.2192], ["H", 0.3333, 1.0, 0.2394], ["H", 0.1667, 0.1667, 0.2394], ["H", 0.3333, 0.5, 0.2394], ["H", 0.5, 0.8333, 0.2394], ["H", 0.6667, 0.6667, 0.2394], ["H", 0.6667, 0.1667, 0.2394], ["H", 0.8333, 0.5, 0.2394], ["H", 0.0, 0.8333, 0.2394], ["H", 1.0, 0.3333, 0.2394], ["O", 0.8203, 0.4334, 0.6606], ["O", 0.0941, 0.3192, 0.8648], ["O", 0.2571, 0.5093, 0.6422], ["O", 0.9014, 0.8646, 0.6669], ["O", 0.1122, 0.0855, 0.735], ["Ho", 0.2628, 0.3585, 0.6686], ["O", 0.9661, 0.3365, 0.9174], ["Sr", 0.5982, 0.9392, 0.747], ["O", 0.5112, 0.4699, 0.9657], ["O", 0.068, 0.3156, 0.772], ["O", 0.712, 0.1934, 0.7571], ["O", 0.1166, 0.6994, 0.6523], ["O", 0.1914, 0.4184, 0.7027], ["Sr", 0.3489, 0.8669, 0.7903], ["O", 0.0158, 0.0099, 0.5962], ["O", 0.3182, 0.8997, 0.8367], ["Sr", 0.7393, 0.8875, 0.8135], ["Sr", 0.5446, 0.9977, 0.6141], ["Sr", 0.7836, 0.3418, 0.9443], ["O", 0.7018, 0.5053, 0.7128], ["O", 0.3611, 0.8933, 0.7397], ["O", 0.4231, 0.435, 0.7508], ["N", 0.1449, 0.1222, 0.9165], ["Ho", 0.8886, 0.9221, 0.7531], ["O", 0.8967, 0.4408, 0.8028], ["Sr", 0.757, 0.5208, 0.8286], ["O", 0.3012, 0.0948, 0.7789], ["Sr", 0.9669, 0.9452, 0.8829], ["Ho", 0.0884, 0.5258, 0.7798], ["O", 0.3203, 0.6373, 0.7791], ["Ho", 0.3578, 0.3258, 0.9392], ["O", 0.4897, 0.4183, 0.6521], ["O", 0.0203, 0.4952, 0.5953], ["N", 0.6688, 0.7442, 0.7661], ["O", 0.8062, 0.1396, 0.9626], ["O", 0.7972, 0.4191, 0.8734], ["Sr", 0.6952, 0.8786, 0.6801], ["Ho", 0.1993, 0.6481, 0.6175], ["Sr", 0.7931, 0.4092, 0.6137], ["O", 0.3086, 0.3525, 0.8035], ["O", 0.1571, 0.9204, 0.6987], ["Sr", 0.0082, 0.8226, 0.6235], ["N", 0.4961, 0.1705, 0.5823], ["Ho", 0.7166, 0.223, 0.8012], ["Sr", 0.1968, 0.7334, 0.8681], ["O", 0.7897, 0.5601, 0.9303], ["O", 0.8408, 0.0499, 0.9017], ["O", 0.4019, 0.7013, 0.9585], ["Sr", 0.0404, 0.4492, 0.6703], ["Sr", 0.2882, 0.6356, 0.7269], ["O", 0.6213, 0.1073, 0.8869], ["O", 0.4647, 0.7877, 0.8754], ["Ho", 0.4057, 0.244, 0.622], ["Sr", 0.9456, 0.6902, 0.6895], ["Ho", 0.9822, 0.7165, 0.95], ["O", 0.4695, 0.3799, 0.8576], ["O", 0.1754, 0.3327, 0.9598], ["Sr", 0.0979, 0.9034, 0.8169], ["Sr", 0.52, 0.2385, 0.7489], ["O", 0.1981, 0.831, 0.5956], ["O", 0.4758, 0.1864, 0.7021], ["Ho", 0.8639, 0.6258, 0.89], ["N", 0.8417, 0.8229, 0.9718], ["O", 0.563, 0.1913, 0.8374], ["O", 0.5858, 0.6497, 0.8285], ["O", 0.8345, 0.0139, 0.7185], ["O", 0.0237, 0.5217, 0.7381], ["O", 0.3927, 0.7083, 0.5939], ["O", 0.9524, 0.7346, 0.8506], ["O", 0.814, 0.635, 0.5979], ["Ho", 0.6192, 0.3632, 0.6784], ["O", 0.9673, 0.9994, 0.7932], ["Ho", 0.3992, 0.2314, 0.8193], ["Sr", 0.9369, 0.2695, 0.7321], ["O", 0.602, 0.354, 0.7931], ["Ho", 0.2501, 0.2695, 0.8792], ["Ho", 0.5428, 0.9861, 0.848], ["O", 0.6495, 0.8858, 0.6347], ["Ho", 0.2246, 0.2539, 0.764], ["N", 0.0833, 0.7891, 0.9085], ["Ho", 0.2494, 0.0029, 0.9268], ["Ho", 0.1741, 0.9131, 0.7436], ["Ho", 0.5175, 0.614, 0.8705], ["Ho", 0.4666, 0.5683, 0.7909], ["O", 0.7159, 0.7085, 0.8901], ["O", 0.5122, 0.1556, 0.6442], ["O", 0.1788, 0.8928, 0.9652], ["Sr", 0.6051, 0.9405, 0.9168], ["O", 0.5878, 0.9773, 0.8018], ["Sr", 0.6409, 0.6625, 0.9398], ["O", 0.0947, 0.7477, 0.7788], ["Sr", 0.0552, 0.2235, 0.8205], ["Sr", 0.8497, 0.5683, 0.7581], ["Sr", 0.8964, 0.0756, 0.6262], ["Ho", 0.5726, 0.2727, 0.8785], ["Ho", 0.5922, 0.607, 0.7303], ["O", 0.1884, 0.1179, 0.8454], ["O", 0.5217, 0.7267, 0.7094], ["Ho", 0.9791, 0.1662, 0.9362], ["O", 0.3794, 0.4703, 0.9067], ["N", 0.5015, 0.1717, 0.9727], ["Sr", 0.1952, 0.5348, 0.9351], ["O", 0.7841, 0.1645, 0.5952], ["O", 0.422, 0.2102, 0.9102], ["O", 0.8011, 0.1244, 0.8374], ["O", 0.2459, 0.1386, 0.6563], ["O", 0.4493, 0.4213, 0.5933], ["Ho", 0.0402, 0.041, 0.6916], ["Sr", 0.516, 0.624, 0.6231], ["Ho", 0.8757, 0.2424, 0.878], ["O", 0.9391, 0.7816, 0.7342], ["O", 0.0076, 0.5386, 0.9621], ["O", 0.0275, 0.2051, 0.6658], ["Ho", 0.3429, 0.0303, 0.6763]]}, "structure_after_r2scan": {"lattice_angstrom": [[9.567, 5.524, 0.0], [-9.567, 5.524, 0.0], [0.0, 0.0, 50.319]], "sites_fractional": [["Ga", 0.9995, 0.4974, 0.5594], ["Ga", 0.1659, 0.8305, 0.56], ["Ga", 0.003, 0.9982, 0.5609], ["Ga", 0.1682, 0.3332, 0.5522], ["Ga", 0.3388, 0.6762, 0.559], ["Ga", 0.3509, 0.1688, 0.5575], ["Ga", 0.4903, 0.4887, 0.5593], ["Ga", 0.6658, 0.8361, 0.5518], ["Ga", 0.4963, 0.0222, 0.5553], ["Ga", 0.6434, 0.3144, 0.5565], ["Ga", 0.8275, 0.6594, 0.5621], ["Ga", 0.8249, 0.1653, 0.5605], ["N", 0.166, 0.6639, 0.5457], ["N", 0.3212, 0.9929, 0.5428], ["N", 0.1736, 0.1664, 0.5467], ["N", 0.333, 0.5052, 0.5453], ["N", 0.5021, 0.8464, 0.5453], ["N", 0.4976, 0.339, 0.5416], ["N", 0.66, 0.6634, 0.547], ["N", 0.8368, 0.0029, 0.5462], ["N", 0.6709, 0.1678, 0.5423], ["N", 0.825, 0.4901, 0.5474], ["N", 0.9949, 0.8273, 0.547], ["N", 0.997, 0.328, 0.546], ["Ga", 0.1664, 0.6669, 0.5069], ["Ga", 0.3307, 0.9983, 0.5052], ["Ga", 0.1681, 0.1647, 0.5064], ["Ga", 0.3351, 0.5023, 0.506], ["Ga", 0.4987, 0.8354, 0.5057], ["Ga", 0.4999, 0.334, 0.5045], ["Ga", 0.6664, 0.6639, 0.5066], ["Ga", 0.836, 0.0028, 0.5064], ["Ga", 0.6678, 0.1672, 0.5048], ["Ga", 0.8317, 0.4985, 0.5076], ["Ga", 0.9995, 0.8318, 0.5077], ["Ga", 0.9977, 0.3329, 0.5063], ["N", 0.0, 0.5, 0.4933], ["N", 0.1667, 0.8333, 0.4933], ["N", 0.0, 0.0, 0.4933], ["N", 0.1667, 0.3333, 0.4933], ["N", 0.3333, 0.6667, 0.4933], ["N", 0.3333, 0.1667, 0.4933], ["N", 0.5, 0.5, 0.4933], ["N", 0.6667, 0.8333, 0.4933], ["N", 0.5, 0.0, 0.4933], ["N", 0.6667, 0.3333, 0.4933], ["N", 0.8333, 0.6667, 0.4933], ["N", 0.8333, 0.1667, 0.4933], ["Ga", 0.0, 0.5, 0.4544], ["Ga", 0.1667, 0.8333, 0.4544], ["Ga", 0.0, 0.0, 0.4544], ["Ga", 0.1667, 0.3333, 0.4544], ["Ga", 0.3333, 0.6667, 0.4544], ["Ga", 0.3333, 0.1667, 0.4544], ["Ga", 0.5, 0.5, 0.4544], ["Ga", 0.6667, 0.8333, 0.4544], ["Ga", 0.5, 0.0, 0.4544], ["Ga", 0.6667, 0.3333, 0.4544], ["Ga", 0.8333, 0.6667, 0.4544], ["Ga", 0.8333, 0.1667, 0.4544], ["N", 0.1667, 0.6667, 0.4416], ["N", 0.3333, 1.0, 0.4416], ["N", 0.1667, 0.1667, 0.4416], ["N", 0.3333, 0.5, 0.4416], ["N", 0.5, 0.8333, 0.4416], ["N", 0.5, 0.3333, 0.4416], ["N", 0.6667, 0.6667, 0.4416], ["N", 0.8333, 1.0, 0.4416], ["N", 0.6667, 0.1667, 0.4416], ["N", 0.8333, 0.5, 0.4416], ["N", 0.0, 0.8333, 0.4416], ["N", 1.0, 0.3333, 0.4416], ["Ga", 0.1667, 0.6667, 0.4028], ["Ga", 0.3333, 1.0, 0.4028], ["Ga", 0.1667, 0.1667, 0.4028], ["Ga", 0.3333, 0.5, 0.4028], ["Ga", 0.5, 0.8333, 0.4028], ["Ga", 0.5, 0.3333, 0.4028], ["Ga", 0.6667, 0.6667, 0.4028], ["Ga", 0.8333, 1.0, 0.4028], ["Ga", 0.6667, 0.1667, 0.4028], ["Ga", 0.8333, 0.5, 0.4028], ["Ga", 0.0, 0.8333, 0.4028], ["Ga", 1.0, 0.3333, 0.4028], ["N", 0.0, 0.5, 0.39], ["N", 0.1667, 0.8333, 0.39], ["N", 0.0, 0.0, 0.39], ["N", 0.1667, 0.3333, 0.39], ["N", 0.3333, 0.6667, 0.39], ["N", 0.3333, 0.1667, 0.39], ["N", 0.5, 0.5, 0.39], ["N", 0.6667, 0.8333, 0.39], ["N", 0.5, 0.0, 0.39], ["N", 0.6667, 0.3333, 0.39], ["N", 0.8333, 0.6667, 0.39], ["N", 0.8333, 0.1667, 0.39], ["Ga", 0.0, 0.5, 0.3511], ["Ga", 0.1667, 0.8333, 0.3511], ["Ga", 0.0, 0.0, 0.3511], ["Ga", 0.1667, 0.3333, 0.3511], ["Ga", 0.3333, 0.6667, 0.3511], ["Ga", 0.3333, 0.1667, 0.3511], ["Ga", 0.5, 0.5, 0.3511], ["Ga", 0.6667, 0.8333, 0.3511], ["Ga", 0.5, 0.0, 0.3511], ["Ga", 0.6667, 0.3333, 0.3511], ["Ga", 0.8333, 0.6667, 0.3511], ["Ga", 0.8333, 0.1667, 0.3511], ["N", 0.1667, 0.6667, 0.3384], ["N", 0.3333, 1.0, 0.3384], ["N", 0.1667, 0.1667, 0.3384], ["N", 0.3333, 0.5, 0.3384], ["N", 0.5, 0.8333, 0.3384], ["N", 0.5, 0.3333, 0.3384], ["N", 0.6667, 0.6667, 0.3384], ["N", 0.8333, 1.0, 0.3384], ["N", 0.6667, 0.1667, 0.3384], ["N", 0.8333, 0.5, 0.3384], ["N", 0.0, 0.8333, 0.3384], ["N", 1.0, 0.3333, 0.3384], ["H", 0.3333, 1.0, 0.3181], ["H", 0.1667, 0.1667, 0.3181], ["H", 0.3333, 0.5, 0.3181], ["H", 0.5, 0.8333, 0.3181], ["H", 0.6667, 0.6667, 0.3181], ["H", 0.6667, 0.1667, 0.3181], ["H", 0.8333, 0.5, 0.3181], ["H", 0.0, 0.8333, 0.3181], ["H", 1.0, 0.3333, 0.3181], ["Ga", 0.003, 0.5068, 0.9988], ["Ga", 0.1759, 0.8424, 0.0007], ["Ga", 0.9868, 0.9755, 0.9982], ["Ga", 0.1678, 0.3316, 0.997], ["Ga", 0.3511, 0.6789, 0.9948], ["Ga", 0.3529, 0.1633, 0.9986], ["Ga", 0.4941, 0.4938, 0.0009], ["Ga", 0.6863, 0.8382, 0.9997], ["Ga", 0.5086, 0.0242, 0.9982], ["Ga", 0.6438, 0.3167, 0.0009], ["Ga", 0.8266, 0.6782, 0.0018], ["Ga", 0.8342, 0.1661, 0.9998], ["N", 0.1768, 0.6719, 0.0104], ["N", 0.3372, 0.9976, 0.0148], ["N", 0.1679, 0.1574, 0.0077], ["N", 0.3302, 0.5023, 0.011], ["N", 0.5151, 0.8483, 0.009], ["N", 0.4942, 0.3346, 0.0156], ["N", 0.656, 0.6626, 0.0143], ["N", 0.8421, 0.0058, 0.0136], ["N", 0.6773, 0.1724, 0.0147], ["N", 0.8247, 0.4994, 0.0096], ["N", 0.0051, 0.8274, 0.0148], ["N", 0.0036, 0.3374, 0.0109], ["Ga", 0.1693, 0.668, 0.0502], ["Ga", 0.334, 1.0, 0.0524], ["Ga", 0.1672, 0.1649, 0.0494], ["Ga", 0.3322, 0.5008, 0.0503], ["Ga", 0.502, 0.8361, 0.0496], ["Ga", 0.4991, 0.3334, 0.0529], ["Ga", 0.6645, 0.6658, 0.0525], ["Ga", 0.8344, 0.0011, 0.0518], ["Ga", 0.6676, 0.1665, 0.0523], ["Ga", 0.8316, 0.4993, 0.0504], ["Ga", 0.0014, 0.8334, 0.0525], ["Ga", 0.0006, 0.3337, 0.0504], ["N", 0.0, 0.5, 0.0643], ["N", 0.1667, 0.8333, 0.0643], ["N", 0.0, 0.0, 0.0643], ["N", 0.1667, 0.3333, 0.0643], ["N", 0.3333, 0.6667, 0.0643], ["N", 0.3333, 0.1667, 0.0643], ["N", 0.5, 0.5, 0.0643], ["N", 0.6667, 0.8333, 0.0643], ["N", 0.5, 0.0, 0.0643], ["N", 0.6667, 0.3333, 0.0643], ["N", 0.8333, 0.6667, 0.0643], ["N", 0.8333, 0.1667, 0.0643], ["Ga", 0.0, 0.5, 0.1032], ["Ga", 0.1667, 0.8333, 0.1032], ["Ga", 0.0, 0.0, 0.1032], ["Ga", 0.1667, 0.3333, 0.1032], ["Ga", 0.3333, 0.6667, 0.1032], ["Ga", 0.3333, 0.1667, 0.1032], ["Ga", 0.5, 0.5, 0.1032], ["Ga", 0.6667, 0.8333, 0.1032], ["Ga", 0.5, 0.0, 0.1032], ["Ga", 0.6667, 0.3333, 0.1032], ["Ga", 0.8333, 0.6667, 0.1032], ["Ga", 0.8333, 0.1667, 0.1032], ["N", 0.1667, 0.6667, 0.116], ["N", 0.3333, 1.0, 0.116], ["N", 0.1667, 0.1667, 0.116], ["N", 0.3333, 0.5, 0.116], ["N", 0.5, 0.8333, 0.116], ["N", 0.5, 0.3333, 0.116], ["N", 0.6667, 0.6667, 0.116], ["N", 0.8333, 1.0, 0.116], ["N", 0.6667, 0.1667, 0.116], ["N", 0.8333, 0.5, 0.116], ["N", 0.0, 0.8333, 0.116], ["N", 1.0, 0.3333, 0.116], ["Ga", 0.1667, 0.6667, 0.1548], ["Ga", 0.3333, 1.0, 0.1548], ["Ga", 0.1667, 0.1667, 0.1548], ["Ga", 0.3333, 0.5, 0.1548], ["Ga", 0.5, 0.8333, 0.1548], ["Ga", 0.5, 0.3333, 0.1548], ["Ga", 0.6667, 0.6667, 0.1548], ["Ga", 0.8333, 1.0, 0.1548], ["Ga", 0.6667, 0.1667, 0.1548], ["Ga", 0.8333, 0.5, 0.1548], ["Ga", 0.0, 0.8333, 0.1548], ["Ga", 1.0, 0.3333, 0.1548], ["N", 0.0, 0.5, 0.1676], ["N", 0.1667, 0.8333, 0.1676], ["N", 0.0, 0.0, 0.1676], ["N", 0.1667, 0.3333, 0.1676], ["N", 0.3333, 0.6667, 0.1676], ["N", 0.3333, 0.1667, 0.1676], ["N", 0.5, 0.5, 0.1676], ["N", 0.6667, 0.8333, 0.1676], ["N", 0.5, 0.0, 0.1676], ["N", 0.6667, 0.3333, 0.1676], ["N", 0.8333, 0.6667, 0.1676], ["N", 0.8333, 0.1667, 0.1676], ["Ga", 0.0, 0.5, 0.2065], ["Ga", 0.1667, 0.8333, 0.2065], ["Ga", 0.0, 0.0, 0.2065], ["Ga", 0.1667, 0.3333, 0.2065], ["Ga", 0.3333, 0.6667, 0.2065], ["Ga", 0.3333, 0.1667, 0.2065], ["Ga", 0.5, 0.5, 0.2065], ["Ga", 0.6667, 0.8333, 0.2065], ["Ga", 0.5, 0.0, 0.2065], ["Ga", 0.6667, 0.3333, 0.2065], ["Ga", 0.8333, 0.6667, 0.2065], ["Ga", 0.8333, 0.1667, 0.2065], ["N", 0.1667, 0.6667, 0.2192], ["N", 0.3333, 1.0, 0.2192], ["N", 0.1667, 0.1667, 0.2192], ["N", 0.3333, 0.5, 0.2192], ["N", 0.5, 0.8333, 0.2192], ["N", 0.5, 0.3333, 0.2192], ["N", 0.6667, 0.6667, 0.2192], ["N", 0.8333, 1.0, 0.2192], ["N", 0.6667, 0.1667, 0.2192], ["N", 0.8333, 0.5, 0.2192], ["N", 0.0, 0.8333, 0.2192], ["N", 1.0, 0.3333, 0.2192], ["H", 0.3333, 1.0, 0.2394], ["H", 0.1667, 0.1667, 0.2394], ["H", 0.3333, 0.5, 0.2394], ["H", 0.5, 0.8333, 0.2394], ["H", 0.6667, 0.6667, 0.2394], ["H", 0.6667, 0.1667, 0.2394], ["H", 0.8333, 0.5, 0.2394], ["H", 0.0, 0.8333, 0.2394], ["H", 1.0, 0.3333, 0.2394], ["O", 0.8085, 0.4342, 0.6612], ["O", 0.0736, 0.2995, 0.8645], ["O", 0.2444, 0.5072, 0.6413], ["O", 0.8946, 0.8681, 0.6668], ["O", 0.0973, 0.0814, 0.7356], ["Ho", 0.2492, 0.357, 0.6675], ["O", 0.9547, 0.3314, 0.9165], ["Sr", 0.587, 0.9338, 0.7471], ["O", 0.4958, 0.4636, 0.965], ["O", 0.0569, 0.3109, 0.7718], ["O", 0.7034, 0.1882, 0.757], ["O", 0.1052, 0.6941, 0.6517], ["O", 0.1929, 0.4283, 0.7014], ["Sr", 0.3343, 0.8564, 0.79], ["O", 0.0117, 0.0108, 0.5965], ["O", 0.3089, 0.8987, 0.836], ["Sr", 0.7198, 0.8742, 0.8127], ["Sr", 0.5377, 0.0005, 0.6152], ["Sr", 0.7707, 0.3348, 0.9433], ["O", 0.6913, 0.5194, 0.7108], ["O", 0.3557, 0.9052, 0.7405], ["O", 0.4111, 0.4266, 0.7517], ["N", 0.1353, 0.1205, 0.9155], ["Ho", 0.8739, 0.9127, 0.7527], ["O", 0.8859, 0.4324, 0.8028], ["Sr", 0.7405, 0.5102, 0.8284], ["O", 0.2814, 0.0872, 0.7792], ["Sr", 0.9546, 0.9415, 0.8823], ["Ho", 0.0728, 0.5172, 0.7789], ["O", 0.3052, 0.6273, 0.7794], ["Ho", 0.3457, 0.3242, 0.9373], ["O", 0.4776, 0.4198, 0.6519], ["O", 0.0118, 0.4933, 0.5956], ["N", 0.6564, 0.7324, 0.7656], ["O", 0.8104, 0.1447, 0.9634], ["O", 0.779, 0.4089, 0.8753], ["Sr", 0.6821, 0.868, 0.6805], ["Ho", 0.1891, 0.6464, 0.6171], ["Sr", 0.7843, 0.4093, 0.6142], ["O", 0.2957, 0.3438, 0.8037], ["O", 0.151, 0.9267, 0.6988], ["Sr", 0.0032, 0.8231, 0.6237], ["N", 0.495, 0.1719, 0.5831], ["Ho", 0.7038, 0.2175, 0.8008], ["Sr", 0.1772, 0.7311, 0.8665], ["O", 0.7844, 0.5594, 0.931], ["O", 0.8279, 0.0447, 0.9017], ["O", 0.3913, 0.696, 0.9585], ["Sr", 0.0299, 0.4498, 0.6703], ["Sr", 0.2708, 0.6409, 0.726], ["O", 0.6071, 0.0972, 0.8855], ["O", 0.4632, 0.7813, 0.8724], ["Ho", 0.3985, 0.2471, 0.6225], ["Sr", 0.9355, 0.6929, 0.6891], ["Ho", 0.9784, 0.7129, 0.9497], ["O", 0.4539, 0.3677, 0.8574], ["O", 0.1661, 0.3271, 0.9593], ["Sr", 0.0825, 0.8954, 0.816], ["Sr", 0.501, 0.2193, 0.7493], ["O", 0.1921, 0.831, 0.5959], ["O", 0.4657, 0.1971, 0.7018], ["Ho", 0.8513, 0.6185, 0.8902], ["N", 0.8394, 0.8189, 0.9724], ["O", 0.5526, 0.187, 0.837], ["O", 0.5735, 0.6347, 0.8277], ["O", 0.8264, 0.007, 0.7177], ["O", 0.0083, 0.5124, 0.7376], ["O", 0.3839, 0.7091, 0.5942], ["O", 0.9446, 0.7228, 0.8508], ["O", 0.8114, 0.6357, 0.5978], ["Ho", 0.6085, 0.3715, 0.6781], ["O", 0.9477, 0.9868, 0.7929], ["Ho", 0.3843, 0.2207, 0.8191], ["Sr", 0.9243, 0.2615, 0.732], ["O", 0.5866, 0.3387, 0.7929], ["Ho", 0.2357, 0.2614, 0.8779], ["Ho", 0.5329, 0.9827, 0.8465], ["O", 0.639, 0.8832, 0.6353], ["Ho", 0.2132, 0.2495, 0.7643], ["N", 0.0717, 0.7838, 0.9085], ["Ho", 0.2359, 0.9997, 0.9261], ["Ho", 0.1632, 0.9148, 0.7439], ["Ho", 0.5057, 0.6025, 0.8694], ["Ho", 0.4508, 0.5564, 0.7905], ["O", 0.7013, 0.6957, 0.8898], ["O", 0.5057, 0.1638, 0.6447], ["O", 0.1728, 0.8945, 0.9648], ["Sr", 0.587, 0.9223, 0.9132], ["O", 0.5746, 0.9728, 0.8009], ["Sr", 0.6375, 0.6587, 0.94], ["O", 0.0846, 0.7406, 0.7777], ["Sr", 0.0377, 0.2123, 0.8198], ["Sr", 0.8356, 0.5648, 0.7565], ["Sr", 0.8884, 0.0691, 0.6274], ["Ho", 0.5575, 0.2615, 0.878], ["Ho", 0.568, 0.5994, 0.7301], ["O", 0.1752, 0.1083, 0.8449], ["O", 0.5074, 0.7328, 0.7115], ["Ho", 0.9702, 0.1661, 0.9351], ["O", 0.3647, 0.4635, 0.9052], ["N", 0.5072, 0.1729, 0.9736], ["Sr", 0.1853, 0.531, 0.9343], ["O", 0.7791, 0.159, 0.5957], ["O", 0.4146, 0.2039, 0.911], ["O", 0.7843, 0.116, 0.8372], ["O", 0.2392, 0.1429, 0.6554], ["O", 0.4448, 0.4224, 0.5934], ["Ho", 0.0278, 0.0404, 0.6926], ["Sr", 0.5023, 0.6226, 0.6232], ["Ho", 0.8582, 0.231, 0.8776], ["O", 0.9352, 0.7815, 0.7342], ["O", 0.0009, 0.5354, 0.9622], ["O", 0.0185, 0.2051, 0.667], ["Ho", 0.335, 0.041, 0.6763]]}, "definitions": "The barrier for holes is the channel's valence edge less the insulator's, and that for electrons is the insulator's conduction edge less the channel's. By our own rule, the glass's valence edge passes over one filled level for every 20 anions, which in oxides usually puts it 0.2 to 0.7 eV under the highest, and with nitrogen can put it further. Its conduction edge passes over up to as many empty levels that are spread over fewer than ten atoms.", "run_times": ["r²SCAN and HSE06 on the channel's crystal in our DFT code (4 atoms): 11 s on 16 vCPUs (Intel Xeon).", "melt, quench and vibrations of the glass with PET-MAD, 6 runs (101 atoms): 872 to 2,084 s each on 4 vCPUs (AMD EPYC, Intel Xeon).", "r²SCAN relaxation of the glass in our DFT code, 6 runs (101 atoms): 338 to 835 s each on 16 vCPUs (AMD EPYC, Intel Xeon).", "levels of the glass in our DFT code, once with HSE06 and twice with dielectric-dependent PBE0, 6 runs (101 atoms): 311 to 2,455 s each on 16 vCPUs (AMD EPYC, Intel Xeon).", "melt and quench of the insulator on the channel with PET-MAD, 10 runs (282 atoms): 1,030 to 6,044 s each on 16 vCPUs (AMD EPYC, Intel Xeon).", "r²SCAN relaxation of the stack in our DFT code, 10 runs (372 atoms): 423 to 3,792 s each on 16 vCPUs (AMD EPYC, Intel Xeon)."]}